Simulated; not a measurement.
{"formula": "Gd2O3", "space_group": "Ia-3", "property": "relaxed structure and ground state", "method": {"name": "revPBE+D3", "program": "dft", "in_general": "The crystal is relaxed with density functional theory in a plane-wave PAW code, using revPBE+D3, with spin. That is revPBE, a GGA functional, with the D3(BJ) correction for dispersion forces. DFT starts from a learned potential's guess (PET-MAD or PET-OMat) where that lies near the starting structure, and from the starting structure too where the guess goes far. A few collinear magnetic orders are tried wherever a moment survives, and the relaxation keeps the starting symmetry unless such an order lowers it. All this is at 0 K, for perfectly ordered crystals, without zero-point energy, spin–orbit coupling or a Hubbard U."}, "values": {"volume_Å3_per_atom": 15.67, "density_g_per_cm3": 7.68, "formation_energy_eV_per_atom": -3.458, "band_gap_eV": 3.25, "least_direct_gap_eV": 3.31, "magnetic_order": "ferrimagnetic", "net_spin_moment_μB_per_formula_unit": 0.0, "largest_atomic_spin_moment_μB": 6.79}, "structure": {"cell": {"a": 10.782}, "sites": [["Gd", "8a", 0, 0, 0], ["Gd", "24d", 0.281, 0, 0.25], ["O", "48e", 0.0989, 0.1416, 0.6289]], "relaxed_in": "revPBE+D3", "starting_structure": "a measured one from the Crystallography Open Database", "before_relaxation": {"space_group": "Ia-3", "cell": {"a": 10.811}, "sites": [["Gd", "8a", 0, 0, 0], ["Gd", "24d", 0.2793, 0, 0.25], ["O", "48e", 0.0986, 0.139, 0.624]]}}, "measured": ["Measured at 293 K: a = 10.811 Å (Delacotte et al., Chemistry of Materials, 2022; COD 4004084). The relaxed volume is 0.8% smaller. In the measured cell, the relaxed fractional coordinates put every atom within 0.06 Å of its measured place."], "notes_on_the_results": {"notes": ["Relaxed Gd₂O₃: space group Ia-3, 40 atoms in the primitive cell, 15.67 Å³ per atom, 7.68 g/cm³", "Neighbours: Gd1 has 6 O at 2.32 Å [GdO₆ octahedron, angles 79 to 101°]. Gd2 has 6 O (2 at 2.28, 2 at 2.30 and 2 at 2.39 Å). O has 4 Gd at 2.28 to 2.39 Å. The shortest Gd–Gd distance is 3.58 Å.", "Formation energy: −3.458 eV per atom, from hcp Gd (space group P6_3/mmc, antiferromagnetic in revPBE+D3, unlike the real metal) and O₂ molecules.", "Magnetism: undecided, since the lowest states are too close to rank with confidence. One has a net moment of 3.5 μB per formula unit, and the results here are for another, which is ferrimagnetic, with no net moment. Its opposed Gd moments are equal, as in an antiferromagnet, and it counts as ferrimagnetic only because no symmetry relates their sites. Spins are opposed in 2/3 of the Gd1–Gd2 pairs at 3.58 Å and in 2/3 of the Gd2–Gd2 pairs at 3.60 Å. The moments within atomic spheres, whose radii are about 0.4 of each atom's shortest bond and so grow with it, are Gd1 6.79; Gd2 6.78 and −6.78 μB.", "This is the lowest state found from 54 collinear starts. On the structure relaxed from parallel spins, rougher runs with fewer k-points give the states these energies in meV per Gd, by the share of pairs that are opposed: this order (2/3 of Gd1–Gd2 at 3.58 Å, 2/3 at 4.06 Å and none of Gd1–Gd1 at 5.39 Å), −9.1; half of Gd1–Gd2 at 3.58 Å, half at 4.06 Å and 2/3 of Gd1–Gd1 at 5.39 Å, −8.7; half of Gd1–Gd2 at 3.58 Å, half at 4.06 Å and none of Gd1–Gd1 at 5.39 Å, −8.7; all of Gd1–Gd2 at 3.58 Å, all at 4.06 Å and none of Gd1–Gd1 at 5.39 Å, −6.6; parallel, 0. With the full k-points, and relaxed only where that promised a gain, this state lies 9.1 meV per Gd below parallel spins. Relaxing this order promised next to no gain, so its structure is the one to which the parallel start relaxed. The list leaves out further states, from −8.7 up.", "Band gap (revPBE+D3): 3.25 eV, indirect, from H to Γ. Both edges belong to the spin of the positive moments. The least direct gap within one spin is 3.31 eV, at Γ."]}, "run_times": {"this_calculation": ["The learned potential PET-OMat, first guess at the structure, which DFT may not use (40 atoms): 10 s on 4 vCPUs (AMD EPYC).", "revPBE+D3 single point, 5 runs (40 atoms, spin-polarised): from 18 s to 94 s (both of those: 3×3×3 k-mesh, light settings) on 4 vCPUs, summing to 4.1 min.", "revPBE+D3 single point, 54 runs (spin-polarised): from 9 s to 72 s (both of those: 40 atoms, 3×3×3 k-mesh, light settings) on 16 vCPUs, summing to 20 min.", "revPBE+D3 relaxation (40 atoms, 3×3×3 k-mesh, spin-polarised, 5 steps): 16 s on 16 vCPUs (Intel Xeon).", "revPBE+D3 single point with band energies, 2 runs (40 atoms, 4×4×4 k-mesh, spin-polarised): 47 s (bands at 22 k-points) and 1.8 min (bands at 65 k-points) on 16 vCPUs.", "s-dftd3, D3 dispersion energies at several volumes (40 atoms): 1 s on 4 vCPUs (Intel Xeon).", "Together these used 6.3 vCPU-hours."]}}